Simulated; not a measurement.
{"film": "amorphous InGaZnO₄ (cooled at 270 K/ps)", "defect": "an oxygen vacancy", "method": "Plane-wave PAW DFT in VASP 6.6.1, with the potentials In_d, Ga_d_GW, Zn, O and H, at 450 eV, in a periodic amorphous cell of about 72 metal atoms, made self-consistent at the one k-point (¼, ¼, ¼). Each run begins with a rough one in PBEsol, which in a charged cell gives a BRMIX warning, as it starts from neutral atoms. Every run is a single point at a structure that r²SCAN relaxed in our DFT code, in a cell that a learned potential had quenched. A defect's structure is a minimum from a search about one site. It needn't be the lowest there, nor its charge the stable one. The cell has one defect for about 100 O, and a uniform background cancels any charge. Its O are matched to the perfect film's by the least movement, which also names any vacant site, and a distance from the defect is from the nearest of that site and its H. r²SCAN and LAK are meta-GGAs, and HSE06 is a screened hybrid. A quadrupole coupling, as NMR sees it, is C_Q = eQV_zz/h, where V_zz is the largest principal value in size of the electric field gradient at the nucleus, with the atoms at rest and no spin. η is that tensor's asymmetry, from 0 to 1, and near 1 the sign of C_Q means little. Q is 2.85783 for ²H, −25.58 for ¹⁷O, 772 for ¹¹⁵In, 107 for ⁷¹Ga and 122 for ⁶⁷Zn, in mb (Pyykkö, Mol. Phys. 116, 1328, 2018), the last good to 8%. The cores are frozen, so their polarisation is left out. The atoms described are any H, any hydroxyl's O, the nearest metal to any H on metal and, where electrons are trapped, the nearby metal or pair of metals whose spheres gain most s electrons in r²SCAN. Beside an H, those must also match the metals that hold the electrons in our DFT code. If that leaves no O or no metal, the most changed one is added, which is that within 4 Å whose 1s level the defect moves most, up or down. In, Ga and Zn count as bonded to O within 2.65, 2.35 and 2.5 Å, and to H within 2.45, 2.2 and 2.25, and H to O within 1.3.", "film's_making": "The film is modelled by 8 cubic, periodic and stoichiometric cells of 168 atoms, with no surface and no hydrogen of their own. A learned potential cooled each from a melt, at 270 K/ps from 1,900 to 700 K, at no pressure. r²SCAN relaxed the cells to zero pressure, though a cube keeps a shear stress of about 1 GPa, and aged them: it put a vacancy (neutral, and +2) or a proton at each O, or a hydride beside each metal atom, relaxed, undid that and relaxed again, and kept any form that was over 0.04 eV lower with no O–O or metal–metal bond. A wider search can still find lower ones. A sputtered or ALD film isn't made so, and its structure may differ.", "known_errors": "Against PySCF's r²SCAN with all electrons in 11 small molecules, the gradients at In, Ga and Zn were on average 10 to 12% too small with the usual potentials, and 2 to 4% with semicore ones, which free the next s and p shells. With either they were about 4% too small at O, and 3% too large at H. In four cells of amorphous InGaZnO₄, semicore potentials raised In's by 10%, Ga's by 9% and Zn's by 4%. No value here is corrected for that. In five defects' cells with the usual potentials, a cutoff of 600 eV or four k-points moved an element's in r²SCAN by under 1% on average. No larger cell was tried, and no second code has repeated a film.", "lab_check": "Against seven measured couplings of Zn, Ga and O in crystalline oxides and hydroxides, r²SCAN's median miss was 20%, which misses our bar of 15%, LAK's 20% and HSE06's 18%. r²SCAN's were 20 to 26% too small at three Ga, 43% at the one Zn, and up to 17% too large at three O. With semicore potentials, which we tried afterwards, its median miss was 18%. We found none at In or H, or in a film.", "series": "Quadrupole couplings: oxygen vacancies in amorphous InGaZnO₄ (cooled at 270 K/ps)", "cell": {"name": "cell 6, site 118", "atoms_with_no_defect": "In24 Ga24 Zn24 O96", "side_Å": 12.91, "film's_density_g/cm³": 5.75}, "charge": "0", "metals_about_the_vacant_site_in_the_perfect_film": "In2Ga", "atoms_within_4_Å_of_the_defect_or_described_below,_by_their_numbers_in_this_cell,_xyz_in_Å": "the vacant site: 0.00 0.00 0.00; Ga 27: 0.98 -0.30 0.35; In 19: -1.23 -1.31 -0.95; O 126: 1.43 1.51 0.67; O 82: 2.10 -0.61 -1.21; O 163: -1.71 2.38 -0.35; In 17: 0.32 2.99 -0.23; O 90: 2.52 -0.78 1.47; O 146: 0.49 2.16 -2.21; O 92: -0.81 -3.03 0.22; O 159: -2.89 -1.09 0.73; Zn 61: 2.23 1.20 -1.99; O 122: -2.70 0.02 -1.89; In 3: -1.74 1.82 -2.52; Zn 66: 1.52 -1.82 -2.72; O 112: -0.38 -1.98 -3.02; O 106: 0.75 -0.73 3.58; Zn 70: 3.43 -1.57 -0.13; O 144: -2.34 1.35 2.66; Ga 31: -3.02 -0.32 2.47; Zn 63: -3.12 2.11 1.07; In 1: 3.35 1.46 1.52", "about_this_form": ["The film doesn't go back once this defect is undone, so its changes include a lasting rearrangement."], "nuclei": [{"nucleus": "¹⁷O of atom 106", "is": "the most changed O within 4 Å", "neighbours_(and_how_many_O_each_metal_has)": "In at 2.05 Å (5 O), In at 2.08 Å (6 O), In at 2.12 Å (6 O)", "from_the_defect_Å": 3.73, "in_the_perfect_film": "Ga at 1.91 Å (4 O), In at 2.17 Å (6 O), In at 2.20 Å (5 O), In at 2.27 Å (6 O)", "moved_from_there_Å": 0.28, "in_the_perfect_film_in_r²SCAN": {"C_Q_MHz": -2.69, "η": 0.9}, "C_Q_MHz": {"r²SCAN": 3.94, "LAK": 3.54, "HSE06": 4.21}, "η": {"r²SCAN": 0.42, "LAK": 0.46, "HSE06": 0.4}}, {"nucleus": "⁷¹Ga of atom 27", "is": "a metal with a share of the trapped electrons", "neighbours": "O at 1.90, 1.95 and 1.97 Å; nearest metal In at 2.76 Å", "from_the_defect_Å": 1.08, "in_the_perfect_film": "O at 1.82, 1.85, 1.90 and 1.91 Å; nearest metal In at 3.04 Å", "moved_from_there_Å": 1.13, "s_electrons_gained_in_r²SCAN": 0.11, "in_the_perfect_film_in_r²SCAN": {"C_Q_MHz": -24.5, "η": 0.27}, "C_Q_MHz": {"r²SCAN": -23.0, "LAK": -24.5, "HSE06": -24.2}, "η": {"r²SCAN": 0.55, "LAK": 0.52, "HSE06": 0.53}}, {"nucleus": "¹¹⁵In of atom 19", "is": "a metal with a share of the trapped electrons", "neighbours": "O at 2.12, 2.19, 2.27, 2.34 and 2.37 Å; nearest metal Ga at 2.76 Å", "from_the_defect_Å": 2.04, "in_the_perfect_film": "O at 2.07, 2.14, 2.14, 2.19, 2.29 and 2.35 Å; nearest metal Ga at 2.95 Å", "moved_from_there_Å": 0.12, "s_electrons_gained_in_r²SCAN": 0.08, "in_the_perfect_film_in_r²SCAN": {"C_Q_MHz": 275, "η": 0.53}, "C_Q_MHz": {"r²SCAN": 275, "LAK": 280, "HSE06": 291}, "η": {"r²SCAN": 0.39, "LAK": 0.42, "HSE06": 0.42}}], "other_atoms_within_4_Å": {"columns": "the atom (and its neighbours), its distance from the defect in Å, C_Q in MHz in the perfect film in r²SCAN, the same here in r²SCAN, LAK and HSE06, and η here in r²SCAN", "rows": ["O 126 (In2Ga, was In3Ga) 2.19 2.21 4.70 4.32 4.96 0.31", "O 82 (GaZn3, was InZn3) 2.50 2.70 1.63 1.56 1.74 0.19", "O 163 (In2Zn2) 2.95 -2.41 2.10 1.94 2.25 0.86", "In 17 (5 O) 3.02 -283 121 118 126 0.50", "O 90 (In2GaZn) 3.02 2.10 2.79 2.77 2.88 0.42", "O 146 (In3Zn) 3.13 2.39 -2.78 -2.66 -2.84 0.80", "O 92 (In3) 3.15 4.62 5.87 5.41 6.13 0.63", "O 159 (In2Ga2) 3.18 3.53 3.30 3.06 3.52 0.57", "Zn 61 (4 O, was 3 O) 3.22 48.5 11.9 12.3 12.1 0.12", "O 122 (In3Ga) 3.29 -2.46 -2.34 -2.23 -2.42 0.73", "In 3 (6 O) 3.56 147 -126 -125 -133 0.36", "Zn 66 (5 O, was 4 O) 3.61 -14.8 11.9 12.2 12.1 0.89", "O 112 (InGaZn2) 3.63 -3.21 2.85 2.69 2.97 0.92", "Zn 70 (4 O) 3.77 24.9 -30.4 -30.9 -31.8 0.57", "O 144 (Ga2Zn) 3.79 4.17 5.06 4.74 5.21 0.50", "Ga 31 (4 O) 3.92 18.4 17.6 17.7 18.2 0.93", "Zn 63 (4 O) 3.92 18.5 -13.0 -13.0 -13.4 0.68", "In 1 (5 O, was 6 O) 3.95 154 -332 -330 -353 0.28"]}, "run_times": ["r²SCAN ground state, with core levels and field gradients, in VASP, 2 runs (167 to 168 atoms): 670 to 844 s each on 16 vCPUs (AMD EPYC, Intel Xeon).", "LAK ground state, with core levels and field gradients, in VASP (167 atoms): 1,143 s on 16 vCPUs (AMD EPYC).", "HSE06 ground state, with core levels and field gradients, in VASP (167 atoms): 2,720 s on 16 vCPUs (Intel Xeon)."]}